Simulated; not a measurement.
{"material": "amorphous Si₅₇Al₃₂B₁₁ oxide", "family": "silicate glasses and oxynitrides", "design": {"base": "Si", "second": "Al", "second_percent": 32, "third": "B", "third_percent": 11, "fourth": null, "fourth_percent": 0, "nitrogen": 0}, "nominal_atomic_percent": {"Al": 11.49, "B": 3.95, "O": 64.09, "Si": 20.47}, "method": "One cell of this glass, which learned potentials quenched from the melt and DFT then relaxed. One cell's values scatter about the glass's. Springs kept the hot anions from pairing. So fast a quench leaves more disorder than a real glass has, and the composition may really crystallise or unmix. VASP then calculated the cells in r²SCAN+rVV10 at one k-point, without spin. A cell counts as relaxed if no force is over 0.15 eV/Å. A learned potential proposes how the ions follow a strain or a field, and directions in which it slides are pinned. That can leave one cell's modulus a fifth too high. The moduli are Voigt's averages, an upper bound. Neighbours are counted within 1.32 times the cation's usual distance to its three nearest anions, and their means are over the cations. The mean bond length averages each kind of bond's median. The formation energy is from the elements' crystals and molecules, whose runs had their own cutoff and k-meshes, with no correction. The electrons' responses are plain r²SCAN's. The spectrum is of independent electrons on a finer mesh, with the empty bands raised by HSE06's shift. Tauc's line is fitted where α is 30,000 to 200,000 per cm, and no gap is given where it ends well below the cells' lowest transitions. The index is at 633 nm, from ε∞ in a finite field, with that spectrum's dispersion.", "check_against_measurements": {"summary": "Against measurements on dense films and bulk glasses of oxides and oxynitrides, this method's mean error, and its root-mean-square error in a change, were: density 1% low and 5% (45 cases); Young's modulus 18% low and 21% (29 cases); index 1% high and 3% (34 cases); dielectric constant κ 3% low and 37% (76 cases); Tauc gap 13% low and 23% (31 cases, and 1 with no value). Over amorphous materials of all sorts, they were 1% high and 2% for 50 bond lengths, and 1% high and 13% for 53 coordination numbers. No formation energy or thermal conductivity was compared.", "properties": {"density": {"bar": "met", "least_change_taken_as_resolved": "12%"}, "Young's modulus": {"bar": "missed, with an error in a change of 21% (23% among films), against a bar of 11% and 64% for predicting no change", "least_change_taken_as_resolved": "26%"}, "refractive index": {"bar": "missed, with an error in a change of 4.1% among films, against a bar of 3.5% and 19% for predicting no change", "least_change_taken_as_resolved": "7%"}, "dielectric constant κ": {"bar": "missed, with an error in a change of 37% (45% among films), against a bar of 15% and 90% for predicting no change", "least_change_taken_as_resolved": "57%"}, "Tauc gap": {"bar": "missed, with an error in a change of 23%, against a bar of 9% and 39% for predicting no change", "least_change_taken_as_resolved": "26%"}, "mean bond length": {"bar": "missed, with an error in a change of 2.7% among films, against a bar of 2% and 22% for predicting no change", "least_change_taken_as_resolved": "4%"}, "mean coordination number": {"bar": "missed, with an error in a change of 13% (15% among films), against a bar of 10% and 69% for predicting no change", "least_change_taken_as_resolved": "17%"}}}, "atoms_in_the_cell": {"Al": 12, "B": 4, "O": 66, "Si": 21}, "density_g_per_cm3": 2.287, "youngs_modulus_gpa": 73.578, "mean_coordination": 3.973, "mean_bond_length_angstrom": 1.653, "formation_energy_ev_per_atom": -2.967, "static_dielectric_constant": 4.496, "refractive_index": 1.493, "tauc_gap_ev": 6.912, "bulk_modulus_gpa": 56.044, "shear_modulus_gpa": 28.715, "electronic_dielectric_constant": 2.204, "hse06_gap_between_levels_at_gamma_ev": 5.904, "failures": [], "structure_from_the_learned_potential": {"cubic_cell_side_angstrom": 11.35, "positions_angstrom": {"Al": [[6.53, 1.554, 3.275], [1.169, 4.08, 4.636], [10.962, 9.724, 3.803], [4.921, 10.673, 10.747], [8.228, 11.067, 10.588], [0.66, 2.358, 9.796], [4.745, 9.546, 8.294], [2.17, 9.746, 3.53], [6.655, 0.329, 8.473], [5.83, 7.888, 3.802], [0.924, 6.693, 3.126], [10.697, 3.753, 7.448]], "B": [[3.307, 9.829, 6.171], [6.462, 1.333, 6.051], [0.657, 11.042, 9.011], [10.49, 5.378, 5.039]], "O": [[0.544, 6.603, 1.478], [5.234, 0.44, 2.969], [11.132, 0.836, 9.147], [3.36, 9.959, 2.361], [8.165, 1.111, 3.107], [0.924, 11.091, 3.562], [10.697, 3.174, 10.468], [0.947, 3.161, 8.182], [6.503, 11.176, 10.139], [3.897, 0.397, 0.469], [2.677, 9.443, 5.1], [2.888, 7.1, 8.939], [10.011, 10.97, 7.183], [4.249, 6.965, 11.346], [7.358, 4.602, 4.875], [10.693, 1.268, 2.17], [5.879, 9.286, 4.909], [3.309, 2.102, 7.832], [10.633, 7.829, 10.666], [5.873, 4.194, 6.957], [11.061, 4.392, 5.841], [1.852, 7.934, 11.04], [6.092, 3.003, 2.492], [10.107, 8.455, 7.968], [4.227, 9.115, 9.953], [6.25, 1.552, 7.342], [10.747, 9.214, 5.43], [2.212, 5.565, 3.978], [5.802, 7.781, 2.079], [8.78, 0.311, 0.692], [0.871, 2.565, 3.874], [9.682, 10.295, 2.844], [3.728, 8.942, 7.111], [6.792, 6.425, 0.024], [4.314, 7.141, 4.173], [11.186, 5.479, 3.879], [2.091, 1.949, 10.621], [7.163, 4.986, 9.141], [8.273, 9.261, 6.175], [7.321, 7.141, 4.26], [8.403, 0.714, 8.966], [2.032, 1.477, 1.863], [7.364, 6.354, 6.841], [5.164, 6.4, 8.183], [8.991, 5.062, 10.982], [0.272, 9.868, 9.466], [4.434, 11.296, 8.882], [3.511, 11.217, 6.438], [1.862, 11.299, 8.48], [4.053, 2.981, 0.769], [0.885, 8.483, 3.343], [3.209, 6.232, 6.339], [9.808, 2.276, 7.315], [5.08, 5.248, 1.667], [7.005, 0.19, 5.543], [4.622, 4.565, 4.711], [10.082, 4.892, 8.55], [6.155, 2.296, 5.059], [5.573, 10.077, 0.895], [6.301, 10.081, 7.573], [9.466, 6.136, 5.408], [0.343, 5.568, 10.507], [6.543, 3.811, 0.025], [8.949, 9.65, 9.982], [2.252, 3.669, 5.954], [3.157, 4.606, 8.324]], "Si": [[3.249, 0.526, 7.88], [7.853, 6.114, 5.305], [9.29, 0.397, 2.214], [10.273, 8.906, 9.539], [6.439, 5.464, 7.811], [7.388, 5.063, 10.746], [0.529, 6.981, 11.292], [6.849, 9.951, 5.949], [5.504, 6.677, 1.003], [3.634, 5.883, 4.801], [9.765, 0.909, 8.089], [5.441, 3.73, 1.251], [9.801, 9.413, 6.681], [2.978, 1.792, 0.598], [2.451, 3.426, 7.494], [5.96, 3.955, 5.353], [3.591, 6.108, 7.891], [3.296, 7.751, 10.36], [0.776, 1.308, 2.896], [4.594, 10.832, 1.89], [10.339, 4.715, 10.137]]}}, "structure_relaxed_by_dft": {"cubic_cell_side_angstrom": 11.348, "positions_angstrom": {"Al": [[6.502, 1.555, 3.289], [1.174, 4.085, 4.638], [10.957, 9.724, 3.793], [4.922, 10.677, 10.748], [8.228, 11.048, 10.587], [0.661, 2.357, 9.785], [4.763, 9.534, 8.297], [2.162, 9.741, 3.524], [6.644, 0.332, 8.483], [5.835, 7.901, 3.792], [0.939, 6.692, 3.127], [10.7, 3.751, 7.447]], "B": [[3.312, 9.825, 6.163], [6.466, 1.334, 6.053], [0.672, 11.033, 9.02], [10.49, 5.373, 5.043]], "O": [[0.564, 6.584, 1.479], [5.205, 0.441, 2.987], [11.144, 0.832, 9.14], [3.337, 9.957, 2.339], [8.136, 1.108, 3.105], [0.918, 11.085, 3.558], [10.687, 3.169, 10.443], [0.95, 3.162, 8.179], [6.511, 11.141, 10.14], [3.902, 0.409, 0.466], [2.683, 9.443, 5.086], [2.881, 7.115, 8.932], [10.006, 10.959, 7.192], [4.245, 6.971, 11.339], [7.358, 4.594, 4.874], [10.671, 1.275, 2.2], [5.875, 9.286, 4.905], [3.315, 2.105, 7.833], [10.631, 7.816, 10.666], [5.855, 4.192, 6.948], [11.058, 4.375, 5.836], [1.846, 7.937, 11.041], [6.068, 3.004, 2.506], [10.112, 8.439, 7.958], [4.215, 9.127, 9.954], [6.262, 1.555, 7.346], [10.751, 9.219, 5.422], [2.22, 5.568, 3.975], [5.813, 7.795, 2.068], [8.785, 0.312, 0.686], [0.89, 2.564, 3.879], [9.664, 10.29, 2.846], [3.747, 8.945, 7.107], [6.781, 6.423, 0.004], [4.324, 7.144, 4.157], [11.202, 5.494, 3.894], [2.093, 1.951, 10.61], [7.149, 4.955, 9.136], [8.274, 9.256, 6.17], [7.311, 7.137, 4.265], [8.403, 0.703, 8.975], [2.012, 1.463, 1.847], [7.361, 6.342, 6.843], [5.165, 6.405, 8.186], [8.984, 5.064, 10.969], [0.271, 9.859, 9.469], [4.46, 11.301, 8.878], [3.506, 11.217, 6.437], [1.885, 11.281, 8.501], [4.036, 2.993, 0.78], [0.88, 8.48, 3.334], [3.223, 6.24, 6.33], [9.811, 2.275, 7.334], [5.075, 5.262, 1.669], [7.001, 0.189, 5.539], [4.617, 4.56, 4.696], [10.087, 4.906, 8.536], [6.151, 2.294, 5.055], [5.57, 10.084, 0.903], [6.307, 10.082, 7.569], [9.461, 6.125, 5.406], [0.348, 5.558, 10.501], [6.534, 3.81, 0.038], [8.951, 9.639, 9.971], [2.258, 3.68, 5.953], [3.157, 4.617, 8.325]], "Si": [[3.258, 0.526, 7.884], [7.851, 6.108, 5.306], [9.271, 0.396, 2.219], [10.275, 8.89, 9.53], [6.43, 5.454, 7.812], [7.381, 5.054, 10.739], [0.531, 6.971, 11.289], [6.851, 9.949, 5.944], [5.505, 6.686, 0.995], [3.643, 5.888, 4.79], [9.769, 0.901, 8.1], [5.43, 3.739, 1.261], [9.805, 9.406, 6.676], [2.97, 1.797, 0.596], [2.456, 3.429, 7.494], [5.954, 3.951, 5.343], [3.589, 6.119, 7.887], [3.289, 7.76, 10.358], [0.77, 1.306, 2.901], [4.58, 10.834, 1.893], [10.332, 4.716, 10.125]]}}, "run_times": ["melt and quench on the learned potential PET-MAD-S 1.6 (with VASP's single points, to correct its pressure), 6 runs (103 atoms): 4,084 to 7,631 s each on 4 vCPUs (AMD EPYC, Intel Xeon).", "r²SCAN+rVV10 relaxation in VASP, 6 runs (103 atoms): 246 to 822 s each on 16 vCPUs (AMD EPYC, Intel Xeon).", "r²SCAN response to a field in VASP, 4 runs (103 atoms): 1,261 to 1,717 s each on 16 vCPUs (AMD EPYC).", "r²SCAN+rVV10 force constants in VASP, 4 runs (103 atoms): 401 to 681 s each on 16 vCPUs (AMD EPYC, Intel Xeon).", "r²SCAN+rVV10 elastic constants in VASP, 6 runs (103 atoms): 692 to 1,463 s each on 16 vCPUs (AMD EPYC, Intel Xeon).", "HSE06 levels in VASP, 4 runs (103 atoms): 130 to 157 s each on 16 vCPUs (AMD EPYC, Intel Xeon).", "r²SCAN optical spectrum in VASP, 4 runs (103 atoms): 438 to 740 s each on 16 vCPUs (AMD EPYC).", "r²SCAN response to a field in VASP (again, by damped steps, as the Born charges had missed their sum rule) (103 atoms): 1,756 s on 16 vCPUs (AMD EPYC)."]}